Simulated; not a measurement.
{"formula": "LaYIn2Se4", "space_group": "P2/m", "property": "band gap", "method": {"name": "HSE06, without phonons or spin–orbit coupling, but for the values that name the coupling", "program": "dft", "known_error": "In our tests on 150 semiconductors to which it gave 1 to 4 eV, HSE06 missed the measured gap by 0.3 eV on average, and was up to about 1 eV too narrow in ionic ones."}, "notes": ["Coordinates of k are in the reciprocal axes of the conventional cell."], "values": {"band_gap_eV": 1.12, "gap_type": "indirect", "valence_top_at": "zone-boundary point k = (0, 0, 0.5)", "conduction_bottom_at": "zone-boundary point k = (0.5, 0.5, −0.5)", "least_direct_gap_eV": 1.37, "least_direct_gap_at": "zone-boundary point k = (0, 0, 0.5)", "band_gap_with_spin_orbit_eV": 1.1}, "structure": {"cell": {"a": 7.338, "b": 4.226, "c": 8.017, "beta": 107.63}, "sites": [["La", "1a", 0, 0, 0], ["Y", "1e", 0.5, 0.5, 0], ["In", "1f", 0, 0.5, 0.5], ["In", "1g", 0.5, 0, 0.5], ["Se", "2m", 0.274, 0, 0.7883], ["Se", "2n", 0.2509, 0.5, 0.2168]], "relaxed_in": "r²SCAN+rVV10", "starting_structure": "a calculated one from the Alexandria database"}, "ground_state": {"method": "r²SCAN+rVV10", "program": "dft", "energy_above_hull_meV_per_atom": 87, "band_gap_eV": 0.88, "magnetic_order": "none"}, "notes_on_the_results": {"notes": ["The gap with spin–orbit coupling is HSE06's, less the 0.02 eV that the coupling takes from the gap in r²SCAN on this structure."]}, "run_times": {"this_property": ["HSE06 single point with band energies (8 atoms, 72 k-points, bands at 4 k-points): 31 s on 16 vCPUs (AMD EPYC).", "r²SCAN single point, 2 runs (8 atoms): 8 s (36 k-points) and 18 s (168 k-points) on 4 vCPUs (AMD EPYC).", "r²SCAN single point with band energies, 3 runs (8 atoms, 36 k-points): from 10 s (bands at 10 k-points) to 23 s (bands at 102 k-points) on 4 vCPUs (AMD EPYC), summing to 48 s.", "r²SCAN+SOC single point with band energies (8 atoms, 36 k-points, with a search for the band edges over many further k-points): 14 s on 16 vCPUs (AMD EPYC).", "Together these used 17 vCPU-minutes.", "Of these, the runs added for a study of the band edges with spin–orbit coupling (methods run: r²SCAN, r²SCAN+SOC) used 8.7 vCPU-minutes.", "A calculation may also rest on runs that weren't added for it."]}}